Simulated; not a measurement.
{"formula": "Sc3NiC4", "space_group": "Immm", "property": "optical response and colour of a metal", "method": {"name": "r²SCAN", "program": "dft", "known_error": "In our tests on 21 metals, its reflectance near 633 nm missed the measured one by 4 percentage points in the median, but by 19 to 28 in copper, TiN and AuAl₂, and in an earlier test by 38 in VN."}, "notes": ["The spectrum is that of independent particles, without local fields or spin–orbit coupling. The free electrons' damping isn't calculated, but taken as 0.1 eV. The transitions between bands are smeared by 0.1 eV, and their lifetimes, which would smooth peaks and dips, are left out.", "A reflectance is a flat surface's at normal incidence, and the colour is that of its mirror reflection in daylight. They and ε are means over polarisations. The film is free-standing and has that mean ε, and the sunlight is AM1.5G. The sphere is far smaller than the wavelength, and a value for a range is a mean over photon energy.", "The lowest plasmon is taken as the first energy at which ε₁ rises through zero with an ε₂ under 2, or under 5 if that zero is sharp. The strongest peak of energy loss can lie far higher. Over 8 eV ε₁ often grazes zero, so the plasmon can be many eV wide, and another zero could have counted. Its energy hasn't been tested against measurement."], "structure": {"cell": {"a": 3.446, "b": 4.352, "c": 11.843}, "sites": [["Sc", "2a", 0, 0, 0], ["Sc", "4j", 0.5, 0, 0.3126], ["Ni", "2c", 0.5, 0.5, 0], ["C", "8l", 0, 0.3329, 0.3759]], "relaxed_in": "r²SCAN", "starting_structure": "a calculated one from the Materials Project"}, "values": {"unscreened_plasma_energy_of_free_electrons_eV": 2.65, "least_unscreened_plasma_energy_over_polarisations_eV": 1.61, "polarisation_of_plasmon_and_onset": "along a", "lowest_plasmon_eV": 13.13, "interband_onset_eV": null, "reflectance_percent": {"450 nm": 36, "550 nm": 43, "633 nm": 46, "650 nm": 46}, "permittivity_at_633_nm": {"ε1": -1.9, "ε2": 12}, "interband_ε2": {"0.5 eV": 22, "0.75 eV": 20, "1 eV": 27, "1.25 eV": 36, "1.5 eV": 20, "2 eV": 11, "3 eV": 9.3, "5 eV": 6.9}, "plasmonic_quality_−ε1/ε2_at_633_nm": 0.16, "colour_CIELAB": {"L*": 71, "a*": 2, "b*": 7, "C*": 7}, "sunlight_absorbed_by_an_opaque_piece_percent": 52, "daylight_through_a_10_nm_film_percent": 45, "width_of_hyperbolic_range_eV": 0.23, "absorption_of_a_small_sphere_in_water_um2_per_um3": {"400 to 700 nm": 16, "700 to 1350 nm": 7.4}, "mean_interband_ε2_from_800_to_2500_nm": 25}, "ground_state": {"method": "r²SCAN", "program": "dft", "energy_above_hull_meV_per_atom": 0, "magnetic_order": "none"}, "notes_on_the_results": {"notes": ["The free electrons' plasma energy is 2.65 eV (3.3 along a, 2.7 along b and 1.6 along c). The plasmon is given for light polarised along a, where the crystal conducts best. That polarisation's ε₁ first rises through zero at 1.45 eV, but with an ε₂ of 5.8 that is too damped to count as a plasmon. The lowest zero that is sharp, or has little loss, is the plasmon at 13.13 eV.", "Up to 8 eV, the mean ε₂ of the transitions between bands has a local peak of 36 at 1.2 eV. For light polarised along a, the ε₂ of the transitions between bands is already over 1 at 0.3 eV, the lowest energy that is looked at, so no onset is given. A clear window, in which it stays under 1 just above the plasmon, is looked for only where the plasmon lies under 5 eV.", "At 633 nm, by axis, ε is 5.6 + 4.8i along a, −17 + 18i along b and 5.3 + 13i along c. Depending on the polarisation, it reflects 24% along a, 73% along b and 41% along c, a contrast of 49 points.", "Between 0.5 and 5 eV, a small sphere of it in water absorbs with its most prominent peak at 1.48 eV, where its cross-section for each volume is 10 μm² per μm³ and ε is 0.38 + 5.4i for the polarisation that absorbs most. By 5 eV that cross-section has risen further, to 40. The sphere's plasmon needs ε₁ near −3.5 and a small ε₂.", "From 2.00 eV to 2.23 eV the crystal is hyperbolic: ε₁ is negative for one polarisation and positive for another, and in both larger in size than ε₂. The loss matters least at 2.12 eV, where ε is 6.2 + 4.4i along a, −12 + 11i along b and 5.0 + 12i along c. Its lower end is set by the negative ε₁, where ε is −16 + 16i along b. Its upper end is set by the negative ε₁, where ε is −8.4 + 8.5i along b."]}, "run_times": {"this_property": ["r²SCAN single point with independent-particle optics (8 atoms, 800 k-points, 50 empty bands): 23 min on 4 vCPUs (Intel Xeon)."]}}